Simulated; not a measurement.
{"formula": "SrZn2Br6", "space_group": "C2/c", "property": "Bader charges", "method": {"name": "r²SCAN+rVV10, with Bader's analysis of the density", "program": "our DFT code", "known_error": "In our tests on over 100 crystals, our DFT code's and VASP's mean charges of an element differed by 0.01 e in the median, and by about 0.3 e at most, in perchlorates, where our DFT code's match a calculation with all the electrons."}, "notes": ["Sites are numbered by element in the order of the structure's list, and are given only where an element's atoms differ by 0.05 e or more.", "A Bader charge is not an oxidation state: in a salt it's usually smaller, and in an alloy it also counts how the atoms share the space.", "Our own script averages the atoms' charges, and gives any maximum of the density on a bond between two like atoms of a non-metal or metalloid to those atoms.", "The remaining notes are on the crystal's structure and ground state.", "The gap of a halide in r²SCAN+rVV10 is typically 25 to 35% too narrow, by our tests."], "values": {"mean_charges_e": {"Sr": 1.6, "Zn": 1.04, "Br": -0.61}, "charges_of_unlike_sites_e": {"Br1": -0.68, "Br2": -0.63, "Br3": -0.52}, "mean_basin_volumes_Å3": {"Sr": 19.9, "Zn": 13.9, "Br": 39.4}}, "structure": {"cell": {"a": 13.556, "b": 12.402, "c": 6.963, "beta": 102.84}, "sites": [["Sr", "4e", 0, 0.1258, 0.25], ["Zn", "8f", 0.1918, 0.4269, 0.2776], ["Br", "8f", 0.1228, 0.0762, 0.6623], ["Br", "8f", 0.1299, 0.2743, 0.0819], ["Br", "8f", 0.1385, 0.4118, 0.5857]], "relaxed_in": "r²SCAN+rVV10", "starting_structure": "a calculated one from the Alexandria database"}, "ground_state": {"method": "r²SCAN+rVV10", "program": "our DFT code", "energy_above_hull_meV_per_atom": 47, "magnetic_order": "none"}, "run_times": {"this_property": ["Our DFT code, r²SCAN+rVV10 single point with Bader charges (18 atoms, 75 k-points): 28 s on 16 vCPUs (Intel Xeon)."]}}